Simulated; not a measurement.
{"formula": "SrRu2Ge2B", "space_group": "P4/mmm", "property": "orbital make-up of the electronic states", "method": {"name": "r²SCAN, with Löwdin's projections of the states", "program": "our DFT code", "known_error": "In our tests on 61 crystals, our DFT code and VASP agreed within 0.05 eV on a centre and 1 point on a share nine times in ten, but another choice of orbitals often changes a share by 10 to 60% of itself, and typically moves a centre by 0.1 eV, or by 0.3 for an early metal's d and 0.7 for a metal's p."}, "notes": ["Our DFT code projects the states on free atoms' orbitals, made orthogonal by Löwdin's method, and our own script averages over energy, so counts and shares are approximate.", "A shell's centre is the mean energy of the middle 80% of its filled states, over all its element's atoms, and its marks are the means around their 10% and 90% points. Its count includes its share of the bonds, so a formally empty shell has one too.", "Energies are from the Fermi level, and states are counted down to −12 eV, or −17 for Ge 4s, Ge 4p and B 2p. A shell may have gaps between its marks, so its centre is a mean and needn't be a level. Weight in a distant band can pull a mark far out, and the centre too.", "Densities of states are of both spins, and are converged to about 5%, except beside narrow peaks and in dips. Those at the Fermi level are averaged over about 0.1 eV, so beside a steep edge they take in its tail.", "The rest of the states lies in shells that aren't named, such as most elements' outer s, or in no orbital, as between the atoms. Most metals' empty p shells aren't projected on, so their neighbours' counts and shares take in part of that weight.", "The empty d shell of Sr is projected on for the shares, and not for the counts.", "The d shell of Sr is wide enough to take in part of the neighbours' states, so its weight at the Fermi level can be too high."], "values": {"filled_shells": {"Ru 4d": {"electrons_per_atom": 7.4, "centre_eV": -3.34, "lower_mark_eV": -6.5, "upper_mark_eV": -1.3}, "Ge 4s": {"electrons_per_atom": 1.4, "centre_eV": -9.51, "lower_mark_eV": -11.2, "upper_mark_eV": -5.4}, "Ge 4p": {"electrons_per_atom": 2.9, "centre_eV": -3.7, "lower_mark_eV": -6.9, "upper_mark_eV": -1.3}, "B 2p": {"electrons_per_atom": 2.2, "centre_eV": -4.54, "lower_mark_eV": -6.7, "upper_mark_eV": -2.5}}, "states_at_the_fermi_level_per_eV_per_atom": 0.35, "mean_states_per_eV_per_atom_in_ranges_from_the_fermi_level": {"−1.5 to 0 eV": 0.34, "−0.3 to 0 eV": 0.27, "0 to 0.3 eV": 0.4, "0 to 1.5 eV": 0.6}, "shares_at_the_fermi_level_percent": {"Ru 4d": 41, "Ge 4p": 30, "Sr 4d": 17, "B 2p": 4, "Ge 4s": 3, "the rest": 5}, "states_at_the_fermi_level_per_eV_per_atom_of_its_element": {"Sr 4d": 0.36, "Ru 4d": 0.43, "Ge 4s": 0.027, "Ge 4p": 0.31, "B 2p": 0.091}}, "structure": {"cell": {"a": 4.179, "c": 5.68}, "sites": [["Sr", "1a", 0, 0, 0], ["Ru", "2e", 0, 0.5, 0.5], ["Ge", "2h", 0.5, 0.5, 0.2336], ["B", "1b", 0, 0, 0.5]], "relaxed_in": "r²SCAN", "starting_structure": "a calculated one, made by putting other elements into a structure from the Materials Project or the Crystallography Open Database and relaxing it with the learned potential PET-OMat"}, "ground_state": {"method": "r²SCAN", "program": "our DFT code", "energy_above_hull_meV_per_atom": 46, "magnetic_order": "none"}, "notes_on_the_results": {"notes": ["Within 1.5 eV of the Fermi level the density of states, per eV and atom and averaged over about 0.1 eV, is highest (0.87) at +0.60 eV. Within 1.5 eV of the Fermi level it is lowest (0.12) at −0.60 eV."]}, "run_times": {"this_property": ["Our DFT code, r²SCAN single point with density of states, 2 runs (6 atoms, 486 k-points, 3,072-point k-mesh for the density of states): 28 to 30 s each on 4 vCPUs (AMD EPYC).", "Of these, the runs added for the analysis of the shells (methods run: r²SCAN) used 2.0 vCPU-minutes.", "Of these, the runs added for the analysis of the Fermi level (methods run: r²SCAN) used 1.9 vCPU-minutes.", "A calculation may also rest on runs that weren't added for it."]}}